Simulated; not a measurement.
{"formula": "Ni4CoFeS8", "space_group": "F-43m", "property": "magnetic ordering temperature, exchange couplings and magnons", "method": {"name": "r²SCAN linear response, with a classical Monte Carlo", "program": "The DFT code and UppASD 6.0.2"}, "notes": ["The spins are turned slightly, with all the electrons free to relax, and the energy is mapped on E = −Σ J e·e over pairs of unit vectors, so a positive J favours parallel spins.", "The response is on a k-mesh of 432 points, with 152 empty bands and a smearing of 0.1 eV.", "The Curie–Weiss temperature is much rougher than an ordering temperature, and can have the wrong sign where couplings compete.", "A coupling's neighbours are the number of such pairs that an atom of its first site has, on average.", "The remaining notes are on the crystal's structure and ground state.", "Without a U, r²SCAN can turn an insulating sulfide or selenide with moments into a metal, as r²SCAN did GaV₄S₈ in our tests, though most such metals had no gap in HSE06 either.", "r²SCAN can give a metal moments that are too large, or that the real one lacks, and can choose the wrong order."], "caution": "Some of these results are doubtful; see the notes after them.", "values": {"curie_temperature_K": 662, "mean_field_temperature_K": 793, "curie_weiss_temperature_K": 764, "model_keeps_the_order": true, "magnon_bandwidth_meV": 261, "mean_spins_within_spheres_μB": {"Co": 1.97, "Fe": 3.04}, "chief_couplings": [{"pair": "Co–Fe", "distance_Å": 4.14, "neighbours": 4, "J_meV": 17.3}, {"pair": "Co–Fe", "distance_Å": 7.94, "neighbours": 12, "J_meV": 7.4}, {"pair": "Co–Co", "distance_Å": 6.77, "neighbours": 12, "J_meV": 3.5}, {"pair": "Co–Co", "distance_Å": 9.57, "neighbours": 6, "J_meV": -3.6}, {"pair": "Fe–Fe", "distance_Å": 6.77, "neighbours": 12, "J_meV": 10.5}, {"pair": "Fe–Fe", "distance_Å": 9.57, "neighbours": 6, "J_meV": -13.6}]}, "structure": {"cell": {"a": 9.57}, "sites": [["Ni", "16e", 0.6252, 0.6252, 0.6252], ["Co", "4a", 0, 0, 0], ["Fe", "4c", 0.25, 0.25, 0.25], ["S", "16e", 0.3838, 0.3838, 0.3838], ["S", "16e", 0.8669, 0.8669, 0.8669]], "relaxed_in": "r²SCAN", "starting_structure": "a calculated one from the Alexandria database"}, "ground_state": {"method": "r²SCAN", "program": "dft", "energy_above_hull_meV_per_atom": 25, "magnetic_order": "ferrimagnetic"}, "notes_on_the_results": {"notes": ["In this calculation it is a metal. The moment on Ni (0.79 μB) counts as induced, and not as a spin.", "All of one atom's couplings add up to: Co +186, Fe +222 meV. The model fades them out between 7 and 14 Å, and each sum is of the faded ones, though the chief couplings are given whole.", "In the model this order is stable against every small turn, so no spiral, canting or other order lies lower.", "The magnons are from linear spin-wave theory without anisotropy, and the stiffness D of ħω = Dq² is 2040 meV Å². That is an exchange stiffness A of 8.9 pJ/m. The stiffness is for the crystal's own net moment, which is 0.48 times the sum of the model's spins. With the two so far apart, neither stiffness is given as a value. The higher magnons would be broadened by the electrons' spin flips."]}, "run_times": {"this_property": ["r²SCAN single point (14 atoms, 4×4×4 k-mesh, spin-polarised, light settings): 12 s on 4 vCPUs (Intel Xeon).", "r²SCAN single point with exchange couplings (14 atoms, 432 k-points, spin-polarised): 8.8 min on 16 vCPUs (Intel Xeon).", "UppASD, classical Heisenberg Monte Carlo temperature scan with the model's ground state and spin waves (2 spins and 98 couplings per cell, supercells of some thousands of spins): 32 s on 16 vCPUs (Intel Xeon).", "Together these used 2.5 vCPU-hours."]}}